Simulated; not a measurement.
{"formula": "K2Te2O5", "space_group": "P2_1/c", "property": "electric field gradients and quadrupole couplings", "method": {"name": "r²SCAN", "program": "dft", "known_error": "In our tests on 74 crystals, 83 quadrupole couplings of various elements lay typically 10% from the measured ones, and within 25% four times in five, though small ones can be far off."}, "notes": ["The gradients are for atoms at rest. Vzz is the tensor's principal value of largest size. A coupling is the size of eQVzz/h, for the isotope's tabulated quadrupole moment Q (Stone, IAEA, INDC(NDS)-0833, 2021). A site's number counts its element's sites in the structure's order.", "Spin–orbit coupling is left out, which can move the gradients at and beside Te. In our tests it moved some heavy elements' by next to nothing, and Bi's in Bi₂Se₃ by over half.", "The remaining notes are on the crystal's structure and ground state.", "The gap in r²SCAN is typically 20 to 30% too narrow, by our tests."], "caution": "Some of these results are doubtful; see the notes after them.", "structure": {"cell": {"a": 7.749, "b": 15.253, "c": 5.489, "beta": 94.09}, "sites": [["K", "4e", 0.1188, 0.1814, 0.2363], ["K", "4e", 0.3726, 0.0675, 0.7667], ["Te", "4e", 0.1204, 0.5627, 0.7515], ["Te", "4e", 0.4165, 0.6835, 0.1956], ["O", "4e", 0.0519, 0.146, 0.7264], ["O", "4e", 0.1439, 0.5614, 0.4169], ["O", "4e", 0.3173, 0.6358, 0.8382], ["O", "4e", 0.4335, 0.0904, 0.267], ["O", "4e", 0.4445, 0.2448, 1.0019]], "relaxed_in": "r²SCAN", "starting_structure": "a calculated one from the Materials Project"}, "values": {"sites": {"K1": {"Vzz_1e21_V_per_m2": 0.69, "asymmetry": 0.63, "Vzz_axis": "at 79° to its shortest bond (to O)", "isotope": "39K", "quadrupole_coupling_size_MHz": 1.0, "highest_NQR_line_MHz": 0.533}, "K2": {"Vzz_1e21_V_per_m2": -1.83, "asymmetry": 0.42, "Vzz_axis": "at 23° to its shortest bond (to O)", "isotope": "39K", "quadrupole_coupling_size_MHz": 2.67, "highest_NQR_line_MHz": 1.37}, "Te1": {"Vzz_1e21_V_per_m2": -45.4, "asymmetry": 0.43}, "Te2": {"Vzz_1e21_V_per_m2": -55.6, "asymmetry": 0.51}, "O1": {"Vzz_1e21_V_per_m2": 10.9, "asymmetry": 0.1, "isotope": "17O", "quadrupole_coupling_size_MHz": 6.74, "highest_NQR_line_MHz": 2.02}, "O2": {"Vzz_1e21_V_per_m2": 11.4, "asymmetry": 0.14, "isotope": "17O", "quadrupole_coupling_size_MHz": 7.07, "highest_NQR_line_MHz": 2.11}, "O3": {"Vzz_1e21_V_per_m2": 10.4, "asymmetry": 0.47, "isotope": "17O", "quadrupole_coupling_size_MHz": 6.41, "highest_NQR_line_MHz": 1.85}, "O4": {"Vzz_1e21_V_per_m2": 12.4, "asymmetry": 0.14, "isotope": "17O", "quadrupole_coupling_size_MHz": 7.67, "highest_NQR_line_MHz": 2.29}, "O5": {"Vzz_1e21_V_per_m2": 10.4, "asymmetry": 0.91, "isotope": "17O", "quadrupole_coupling_size_MHz": 6.45, "highest_NQR_line_MHz": 1.73}}}, "ground_state": {"method": "r²SCAN", "program": "dft", "energy_above_hull_meV_per_atom": 0, "magnetic_order": "none"}, "notes_on_the_results": {"notes": ["Where the asymmetry is near 1, Vzz's sign and axis say little."]}, "run_times": {"this_property": ["r²SCAN single point with electric field gradients (36 atoms, 64 k-points): 32 s on 16 vCPUs (AMD EPYC)."]}}